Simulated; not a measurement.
{"formula": "CaCeInCl6", "space_group": "P-31c", "property": "band gap", "method": {"name": "HSE06, without phonons or spin–orbit coupling", "program": "dft", "known_error": "We have no test on such magnets, and in our tests on 44 magnetic insulators of 3d metals HSE06 missed the measured gap by 0.7 eV on average."}, "notes": ["The least direct gap is taken within one spin.", "HSE06 with spin–orbit coupling isn't set up here for magnets.", "Spin–orbit coupling, which is left out, splits a partly filled f shell, and may change this gap markedly.", "The remaining notes are on the crystal's structure and ground state.", "r²SCAN+U can choose the wrong magnetic order, or give one to a crystal that really has none."], "caution": "The crystal's structure or ground state is in some doubt; see the notes after the results.", "values": {"band_gap_eV": 4.39, "gap_type": "indirect", "valence_top_at": "Γ", "conduction_bottom_at": "M", "least_direct_gap_eV": 4.45, "least_direct_gap_at": "Γ", "band_gap_with_spin_orbit_eV": null, "sizes_of_the_largest_moments_within_atomic_spheres_μB": {"Ce": 0.98}}, "structure": {"cell": {"a": 7.247, "c": 13.214}, "sites": [["Ca", "2c", "1/3", "2/3", 0.25], ["Ce", "2d", "2/3", "1/3", 0.25], ["In", "2b", 0, 0, 0], ["Cl", "12i", 0.0034, 0.3701, 0.1346]], "relaxed_in": "r²SCAN+U (U = 1 eV on Ce)", "starting_structure": "a calculated one from the Alexandria database"}, "ground_state": {"method": "r²SCAN+U", "program": "dft", "energy_above_hull_meV_per_atom": 40, "band_gap_eV": 2.15, "magnetic_order": "ferromagnetic", "kind_of_order_is_decided_in_this_method": false}, "notes_on_the_results": {"notes": ["Both edges belong to the majority spin.", "The remaining notes are on the crystal's structure and ground state.", "The magnetic order is undecided, since the lowest states are too close to rank with confidence. The spins lie 7.2 Å or more apart and hardly couple, so they would be paramagnetic at all but the lowest temperatures."]}, "run_times": {"this_property": ["HSE06 single point with band energies (18 atoms, 18 k-points, bands at 2 k-points, spin-polarised): 4.0 min on 16 vCPUs (Intel Xeon)."]}}